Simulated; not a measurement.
{"formula": "Sr2CePuN4", "space_group": "P2/m", "property": "relaxed structure and formation energy", "method": {"name": "r²SCAN", "program": "dft", "known_error": "On compounds of Pa to Cm in our tests, with or without rVV10, it missed over 50 measured formation enthalpies by 0.07 to 0.08 eV per atom and 147 volumes by 2.2% on average."}, "notes": ["A learned potential took the relaxation's first steps, and DFT finished it. No distortion of lower symmetry was looked for, except any that an order of spins or orbitals brings, so the crystal may be unstable against one.", "The values with spin–orbit coupling rest on a further run, with no atom moved and the spins started along c. All the others leave it out. With Pa to Cm we haven't tested the coupling's effect on the formation energy against measurement, and it can differ much between functionals and between programs.", "The hull is built from a list of measured and predicted phases of these elements, in the same method. Most of those were relaxed by a learned potential and then loosely by DFT, which in a few left the potential's cell as it was.", "In our tests the cohesive energies of Th to Cm missed by up to 1 eV per atom.", "The density takes Pu's mass number as 244.", "A label such as Sr1 counts that element's sites, in the structure's order.", "The formation energy is relative to fcc Sr (ferromagnetic in r²SCAN, unlike the real metal; the moments lower that metal by about 8 meV per Sr atom), fcc Ce, distorted δ-Pu (not its usual form, antiferromagnetic in r²SCAN, unlike the real metal) and N₂ molecules.", "Our list of phases has no other structure of this formula, so none was compared.", "A partly filled 5f shell has several states in r²SCAN, and a calculation can end in one that is up to 0.1 eV per atom above the lowest, with another gap and another ranking of the magnetic orders.", "The moments on plutonium are the spins alone, without the orbital moment, which opposes the spin and is usually as large or larger. The real moments on plutonium, and their order, may be quite different, or they may vanish.", "Plutonium has no stable isotope, so this crystal is radioactive.", "r²SCAN can choose the wrong magnetic order, or give one to a crystal that really has none."], "values": {"formation_energy_eV_per_atom": -1.356, "energy_above_hull_meV_per_atom": 8, "cohesive_energy_eV_per_atom": 5.1, "band_gap_eV": 0.65, "gap_is_direct": false, "least_direct_gap_eV": 0.67, "density_g_per_cm3": 7.59, "volume_Å3_per_atom": 16.84, "magnetic_order": "antiferromagnetic", "kind_of_order_is_decided_in_this_method": null, "net_moment_μB_per_formula_unit": 0.0, "formation_energy_with_spin_orbit_eV_per_atom": -1.377, "band_gap_with_spin_orbit_eV": 0.61, "dimensions_of_bonding": 3, "is_polar": false, "nearest_neighbours_Å": {"Pu–N": 2.38, "Ce–N": 2.42, "Sr–N": 2.71}, "neighbours": {"Sr1": "6 N (2 at 2.73 and 4 at 2.75 Å) [SrN₆ octahedron, angles 82 to 98°]", "Sr2": "6 N at 2.71 Å [SrN₆ octahedron, angles 82 to 98°]", "Ce": "6 N (4 at 2.42 and 2 at 2.47 Å), 2 Ce at 3.60 Å and 4 Pu at 3.61 Å [CeN₆ octahedron, angles 83 to 97°]", "Pu": "6 N (4 at 2.38 and 2 at 2.44 Å), 2 Pu at 3.60 Å and 4 Ce at 3.61 Å [PuN₆ octahedron, angles 82 to 98°]", "N1": "2 Ce at 2.42 Å, 1 Pu at 2.44 Å and 3 Sr (2 at 2.71 and 1 at 2.73 Å)", "N2": "2 Pu at 2.38 Å, 1 Ce at 2.47 Å and 3 Sr (1 at 2.71 and 2 at 2.75 Å)"}, "shortest_distances_of_other_pairs_Å": {"Sr–Sr": 3.6, "Sr–Ce": 3.64, "Sr–Pu": 3.64}, "lowest_mixture_of_other_formulas": [{"formula": "SrCeN2", "space_group": "R-3m", "share_of_atoms": 0.5, "formation_energy_eV_per_atom": -1.399, "structure_is_from": "the Materials Project"}, {"formula": "SrPuN2", "space_group": "R-3m", "share_of_atoms": 0.5, "formation_energy_eV_per_atom": -1.328, "structure_is_by_analogy": true}], "energy_above_that_mixture_meV_per_atom": 8}, "structure": {"cell": {"a": 6.262, "b": 3.596, "c": 6.35, "beta": 109.59}, "sites": [["Sr", "1a", 0, 0, 0], ["Sr", "1e", 0.5, 0.5, 0], ["Ce", "1f", 0, 0.5, 0.5], ["Pu", "1g", 0.5, 0, 0.5], ["N", "2m", 0.2359, 0, 0.708], ["N", "2n", 0.2739, 0.5, 0.296]], "relaxed_in": "r²SCAN", "before_relaxation": {"source": "a calculated one from the Alexandria database", "space_group": "P2/m", "cell": {"a": 6.277, "b": 3.606, "c": 6.338, "beta": 109.54}, "sites": [["Sr", "1a", 0, 0, 0], ["Sr", "1e", 0.5, 0.5, 0], ["Ce", "1f", 0, 0.5, 0.5], ["Pu", "1g", 0.5, 0, 0.5], ["N", "2m", 0.2396, 0, 0.7034], ["N", "2n", 0.277, 0.5, 0.2995]]}}, "notes_on_the_results": {"notes": ["Through its 6 N, Sr1 shares edges with 6 Sr, 4 Ce and 2 Pu, and corners with 6 Pu. Through its 6 N, Sr2 shares edges with 6 Sr, 2 Ce and 4 Pu, and corners with 6 Ce. Through its 6 N, Ce shares edges with 6 Sr, 2 Ce and 4 Pu, and corners with 6 Sr. Through its 6 N, Pu shares edges with 6 Sr, 4 Ce and 2 Pu, and corners with 6 Sr.", "Its gap is called direct or indirect in the zone of the magnetic cell, which is twice as large as the crystal's primitive cell and folds its bands. r²SCAN puts the filled 5f levels of plutonium too high and the empty ones too low, so the real gap may be much wider than r²SCAN's.", "Spin–orbit coupling changes the gap by at most a third, and on average narrows the direct gaps by under a third of the least one, so the bands are taken not to be inverted by it.", "A run with spin–orbit coupling can settle in several states, so it was started both afresh and from the saved density of a run without the coupling. The start from the density gives the values with the coupling, since it ended 11 meV per Pu atom below the fresh start, which had a gap of 0.72 eV. These starts can't rule out a still lower state. Each run that read the density was on the DFT code, and its time includes a repeat of the run that saved it.", "The runs that ranked the magnetic orders may have filled the f orbitals differently. Another order may be as low or lower, so the one that is given isn't established."]}, "run_times": {"relaxation_and_ground_state": ["The learned potential PET-OMat, first guess at the structure, which DFT may not use (8 atoms): 8 s on 4 vCPUs (AMD EPYC).", "r²SCAN single point, 4 runs (8 atoms, spin-polarised): from 89 s (128 k-points, light settings) to 2.6 min (250 k-points) on 4 vCPUs (Intel Xeon), summing to 7.5 min.", "r²SCAN single point, 10 runs (spin-polarised): from 26 s (16 atoms, 64 k-points, light settings) to 3.0 min (32 atoms, 32 k-points, light settings) on 16 vCPUs (Intel Xeon), summing to 9.1 min.", "r²SCAN relaxation, 2 runs (spin-polarised): 2.1 min (16 atoms, 70 k-points, 6 steps) and 2.4 min (8 atoms, 128 k-points, 10 steps) on 16 vCPUs (Intel Xeon).", "r²SCAN single point with band energies, 4 runs (16 atoms, spin-polarised): from 22 s (40 k-points, bands at 15 k-points) to 94 s (144 k-points, bands at 147 k-points) on 16 vCPUs (Intel Xeon), summing to 3.8 min.", "r²SCAN+SOC single point with band energies, 2 runs (16 atoms, 40 k-points): 4.9 min (bands at 15 k-points) and 24 min (with a search for the band edges over many further k-points) on 16 vCPUs (Intel Xeon).", "r²SCAN+SOC single point with band energies, 2 runs (16 atoms, 40 k-points): 13 min (bands at 15 k-points) and 39 min (with a search for the band edges over many further k-points) on 4 vCPUs (Intel Xeon).", "Together these used 16 vCPU-hours."]}}